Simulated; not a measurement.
{"formula": "C8H2Ni2O6", "space_group": "R-3", "property": "effective masses", "method": {"name": "r²SCAN+rVV10 without spin–orbit coupling or phonons, as the bare bands' conductivity masses, averaged over each edge's carriers at 300 K", "program": "The DFT code and BoltzTraP2 26.3.1"}, "notes": ["A carrier's mass is the harmonic mean over directions.", "The distance to the next band is the least at one k-point, among the states within 0.1 eV of the edge.", "The moments are held in their order, which a real crystal may have lost at 300 K. Another order, even of nearly the same energy, can halve or double a heavy mass.", "Values are capped at 50 mₑ. A heavier mass is only rough, and the interpolation's noise can make it far too light.", "Coordinates of k are in the reciprocal axes of the conventional cell.", "The remaining notes are on the crystal's structure and ground state.", "Without a U, the gap in r²SCAN+rVV10 of a compound with moments on an open d shell can be several times too narrow.", "r²SCAN+rVV10 can choose the wrong magnetic order, or give one to a crystal that really has none."], "caution": "Some of these results are doubtful; see the notes after them.", "values": {"electron_mass_mₑ": "over 50", "electron_masses_by_direction_mₑ": {"in the ab plane": "over 50", "along c": 36}, "electron_density_of_states_mass_mₑ": 16, "effective_density_of_conduction_states_at_300_K_per_cm3": 1.6e+21, "conduction_bottom_at": "Γ", "distance_to_the_next_conduction_band_of_its_spin_eV": 0.0, "hole_mass_mₑ": 39, "hole_masses_by_direction_mₑ": {"in the ab plane": 36, "along c": "over 50"}, "hole_density_of_states_mass_mₑ": 11, "effective_density_of_valence_states_at_300_K_per_cm3": 8.7e+20, "valence_top_at": "near k = (1, −0.03, 0.07)", "distance_to_the_next_valence_band_of_its_spin_eV": 0.01}, "structure": {"cell": {"a": 25.663, "c": 6.705}, "sites": [["Ni", "18f", 0.0183, 0.3052, 0.1863], ["H", "18f", 0.0306, 0.526, 0.1504], ["C", "18f", 0.0044, 0.4584, 0.3753], ["C", "18f", 0.0118, 0.4188, 0.2325], ["C", "18f", 0.0133, 0.5574, 0.422], ["C", "18f", 0.017, 0.5146, 0.3043], ["O", "18f", -0.0002, 0.3665, 0.2935], ["O", "18f", 0.0275, 0.6102, 0.3366], ["O", "18f", 0.0292, 0.4357, 0.0572]], "relaxed_in": "r²SCAN+rVV10", "starting_structure": "a measured one from the Crystallography Open Database"}, "ground_state": {"method": "r²SCAN+rVV10", "program": "dft", "energy_above_hull_meV_per_atom": 270, "magnetic_order": "antiferromagnetic"}, "notes_on_the_results": {"notes": ["The conduction band comes within 0.02 eV of its bottom at a point near k = (1, −0.03, 0.07) too.", "Electrons, whose edge lies at Γ: 8100 mₑ in the ab plane and 35.6 along c, with a harmonic mean of 110. Their band comes within 0.02 eV of that edge at a point near k = (1, −0.03, 0.07), where the gap counts as direct. Their density-of-states mass, with all bands and valleys, is 15.8 mₑ. At the edge's own wavevector, the next band of its spin lies 0.04 eV higher. Among the states within 0.1 eV of the edge, that vertical distance falls to zero.", "Holes, whose edge lies at a point near k = (1, −0.03, 0.07): 35.6 mₑ in the ab plane and 50 along c, with a harmonic mean of 39.5. Their density-of-states mass, with all bands and valleys, is 10.6 mₑ. At the edge's own wavevector, the next band of its spin lies 0.08 eV lower. Among the states within 0.1 eV of the edge, that vertical distance falls to about 0.01 eV.", "HSE06 puts the valence top at Γ, so the holes' masses may differ from these.", "The gap of these bands, 1.53 eV, is well under HSE06's, 2.88, but HSE06 can overstate the gaps of such compounds, so either may be the nearer."], "on_the_method": {"known_error": "We have no test on magnets or on bands as narrow as its electrons' and holes', whose masses depend strongly on the functional, and whose real carriers often hop as small polarons."}}, "run_times": {"this_property": ["r²SCAN+rVV10 single point with band energies, 5 runs (54 atoms, 54 k-points, spin-polarised): from 90 s (bands at 12 k-points) to 13 min (bands at 320 k-points) on 16 vCPUs, summing to 33 min.", "BoltzTraP2, band interpolation and Boltzmann transport (54 atoms, 12 bands, 48 irreducible k-points): 3 s on 4 vCPUs (AMD EPYC).", "Together these used 8.8 vCPU-hours."]}}